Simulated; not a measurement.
{"formula": "Zn2SiO4", "space_group": "R-3", "property": "orbital make-up of the electronic states", "method": {"name": "r²SCAN, with Löwdin's projections of the states", "program": "our DFT code", "known_error": "In our tests on 61 crystals, our DFT code and VASP agreed within 0.05 eV on a centre and 1 point on a share nine times in ten, but another choice of orbitals often changes a share by 10 to 60% of itself, and typically moves a centre by 0.1 eV, or by 0.3 for an early metal's d and 0.7 for a metal's p."}, "notes": ["Our DFT code projects the states on free atoms' orbitals, made orthogonal by Löwdin's method, and our own script averages over energy, so counts and shares are approximate.", "A shell's centre is the mean energy of the middle 80% of its filled states, over all its element's atoms, and its marks are the means around their 10% and 90% points. Its count includes its share of the bonds, so a formally empty shell has one too.", "What a shell has below the lowest energy that is counted, as in the 2s bands of N, O and F, is left out, so its count can be short.", "In our tests against measurement (in arXiv:1505.05245 and arXiv:2007.11150), r²SCAN put the d states of Zn and Cd 1.6 to 3.2 eV too high.", "Energies are from the valence-band top, and states are counted down to −12 eV, or −17 for Zn 3d. A shell may have gaps between its marks, so its centre is a mean and needn't be a level. Weight in a distant band can pull a mark far out, and the centre too.", "The shares of the highest filled and the lowest empty state are means over any states that are degenerate with them. Those within 0.3 eV can differ, since a flatter band nearby can outweigh that state.", "The remaining notes are on the crystal's structure and ground state.", "The gap in r²SCAN is typically 20 to 30% too narrow, by our tests."], "caution": "Some of these results are doubtful; see the notes after them.", "structure": {"cell": {"a": 13.944, "c": 9.288}, "sites": [["Zn", "18f", 0.0171, 0.2095, 0.0844], ["Zn", "18f", 0.0222, 0.2144, 0.4184], ["Si", "18f", 0.0155, 0.2114, 0.7504], ["O", "18f", 0.0035, 0.3219, 0.7488], ["O", "18f", 0.0771, 0.2058, 0.8965], ["O", "18f", 0.0821, 0.208, 0.6068], ["O", "18f", 0.1049, 0.2153, 0.2501]], "relaxed_in": "r²SCAN", "starting_structure": "a measured one from the Crystallography Open Database"}, "values": {"filled_shells": {"Zn 3d": {"electrons_per_atom": 9.9, "centre_eV": -3.94, "lower_mark_eV": -5.3, "upper_mark_eV": -1.7}, "Si 3p": {"electrons_per_atom": 0.9, "centre_eV": -4.27, "lower_mark_eV": -5.8, "upper_mark_eV": -1.7}, "O 2p": {"electrons_per_atom": 5.3, "centre_eV": -2.85, "lower_mark_eV": -6.0, "upper_mark_eV": -0.5}}, "shares_within_0.3_eV_of_the_valence_band_top_percent": {"O 2p": 83, "Zn 3d": 15, "the rest": 2}, "shares_within_0.3_eV_of_the_conduction_band_bottom_percent": {"O 2p": 3, "the rest": 96}, "shares_of_the_highest_filled_state_percent": {"O 2p": 85, "Zn 3d": 13, "the rest": 1}, "shares_of_the_lowest_empty_state_percent": {"O 2p": 1, "the rest": 99}}, "ground_state": {"method": "r²SCAN", "program": "our DFT code", "energy_above_hull_meV_per_atom": 0, "magnetic_order": "none"}, "notes_on_the_results": {"notes": ["The rest of the states lies in shells that aren't named, such as most elements' outer s, or in no orbital, as between the atoms. At the conduction-band bottom it is so large that the named shells are a poor description. Most metals' empty p shells aren't projected on, so their neighbours' counts and shares take in part of that weight."]}, "run_times": {"this_property": ["Our DFT code, r²SCAN single point with density of states (42 atoms, 4×4×4 k-mesh, 8×8×8 k-mesh for the density of states): 3.3 min on 16 vCPUs (Intel Xeon)."]}}